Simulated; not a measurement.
{"formula": "Mg2Cu2Al", "space_group": "Immm", "property": "relaxed structure and formation energy", "method": {"name": "r²SCAN", "program": "dft", "known_error": "On alloys and other crystals with few anions or none in our tests, it missed measured formation enthalpies by 0.05 eV per atom and volumes by 1.5% on average. Its competing phases and elements may have used any of our builds. Put on one zero, their energies agreed within 0.13 meV per atom in nine of ten, but about one magnetic run in fifty ended in another state."}, "notes": ["A learned potential took the relaxation's first steps, and DFT finished it. No distortion of lower symmetry was looked for, except any that an order of spins or orbitals brings, so the crystal may be unstable against one.", "The hull is built from a list of measured and predicted phases of these elements, in the same method. Most of those were relaxed by a learned potential and then loosely by DFT, which in a few left the potential's cell as it was.", "In our tests the cohesive energies of 22 transition metals missed by 0.4 eV per atom on average, and a compound carries its elements' errors in proportion.", "The states at the Fermi level are averaged over about 0.1 eV.", "The formation energy is relative to hcp Mg, fcc Cu and fcc Al.", "Our list of phases has no other structure of this formula, so none was compared."], "values": {"formation_energy_eV_per_atom": -0.151, "energy_above_hull_meV_per_atom": 64, "cohesive_energy_eV_per_atom": 3.11, "band_gap_eV": 0.0, "states_at_fermi_level_per_eV_per_atom": 0.29, "unenhanced_sommerfeld_coefficient_mJ_per_K2_per_mol_of_atoms": 0.69, "density_g_per_cm3": 4.16, "volume_Å3_per_atom": 16.19, "magnetic_order": "none", "dimensions_of_bonding": 3, "is_polar": false, "nearest_neighbours_Å": {"Cu–Al": 2.44, "Mg–Cu": 2.72}, "neighbours": {"Mg": "6 Cu (2 at 2.72 and 4 at 2.82 Å), 4 Al (2 at 2.96 and 2 at 3.14 Å) and 5 Mg (1 at 3.01 and 4 at 3.38 Å)", "Cu": "2 Al at 2.44 Å, 2 Cu at 2.44 and 2.65 Å and 6 Mg (2 at 2.72 and 4 at 2.82 Å)", "Al": "4 Cu at 2.44 Å and 8 Mg (4 at 2.96 and 4 at 3.14 Å) [distorted icosahedron]"}, "lowest_mixture_of_other_formulas": [{"formula": "Mg3Cu4Al2", "space_group": "C2/m", "share_of_atoms": 0.6, "formation_energy_eV_per_atom": -0.23, "structure_is_from": "the Materials Project"}, {"formula": "Mg3Cu2Al", "space_group": "Fd-3m", "share_of_atoms": 0.4, "formation_energy_eV_per_atom": -0.192, "structure_is_by_analogy": true}], "energy_above_that_mixture_meV_per_atom": 64}, "structure": {"cell": {"a": 4.095, "b": 5.091, "c": 7.767}, "sites": [["Mg", "4i", 0, 0, 0.3065], ["Cu", "4g", 0, 0.26, 0], ["Al", "2b", 0, 0.5, 0.5]], "relaxed_in": "r²SCAN", "before_relaxation": {"source": "a calculated one from the Alexandria database", "space_group": "Immm", "cell": {"a": 4.14, "b": 5.117, "c": 7.861}, "sites": [["Mg", "4i", 0, 0, 0.3061], ["Cu", "4g", 0, 0.2588, 0], ["Al", "2b", 0, 0.5, 0.5]]}}, "notes_on_the_results": {"notes": ["The relaxed crystal is itself among the listed phases, one from Alexandria.", "No lower state came from starting with parallel spins."]}, "run_times": {"relaxation_and_ground_state": ["The learned potential PET-MAD, first guess at the structure, which DFT may not use (5 atoms): 18 s on 4 vCPUs (AMD EPYC).", "r²SCAN single point, 5 runs (5 atoms): from 8 s (540 k-points, light settings) to 12 s (1,152 k-points) on 4 vCPUs (AMD EPYC), summing to 50 s.", "r²SCAN relaxation (5 atoms, 576 k-points, 5 steps): 16 s on 4 vCPUs (AMD EPYC).", "r²SCAN relaxation (5 atoms, 1,152 k-points, 4 steps): 10 s on 16 vCPUs (AMD EPYC).", "r²SCAN single point with band energies (5 atoms, 576 k-points, bands at 437 k-points): 13 s on 4 vCPUs (AMD EPYC).", "Together these used 9.1 vCPU-minutes."]}}